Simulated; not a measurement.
{"formula": "C14H6S4", "space_group": "C2/c", "property": "Bader charges", "method": {"name": "r²SCAN+rVV10, with Bader's analysis of the density", "program": "our DFT code", "known_error": "In our tests on over 100 crystals, our DFT code's and VASP's mean charges of an element differed by 0.01 e in the median, and by about 0.3 e at most, in perchlorates, where our DFT code's match a calculation with all the electrons."}, "notes": ["Sites are numbered by element in the order of the structure's list, and are given only where an element's atoms differ by 0.05 e or more.", "A Bader charge is not an oxidation state: in a salt it's usually smaller, and in an alloy it also counts how the atoms share the space.", "Our own script averages the atoms' charges, and gives any maximum of the density on a bond between two like atoms of a non-metal or metalloid to those atoms.", "The remaining notes are on the crystal's structure and ground state.", "In a crystal of molecules, the gap in r²SCAN+rVV10 was typically 35 to 45% narrower than by G₀W₀ in our tests."], "values": {"mean_charges_e": {"C": -0.1, "H": 0.09, "S": 0.23}, "charges_of_unlike_sites_e": {"C1": 0.03, "C2": 0.05, "C3": -0.18, "C4": -0.2, "C5": -0.18, "C6": -0.26, "C7": 0.02, "H1": 0.07, "H2": 0.12, "H3": 0.08, "S1": 0.26, "S2": 0.19}, "mean_basin_volumes_Å3": {"C": 10.4, "H": 6.8, "S": 25.9}}, "structure": {"cell": {"a": 18.337, "b": 4.309, "c": 14.78, "beta": 95.96}, "sites": [["C", "8f", 0.0273, 0.0728, 0.4155], ["C", "8f", 0.0394, 0.1939, 0.0632], ["C", "8f", 0.0658, 0.1188, 0.9785], ["C", "8f", 0.09, 0.3937, 0.1143], ["C", "8f", 0.1516, 0.4693, 0.0719], ["C", "8f", 0.1768, 0.2648, 0.7059], ["C", "8f", 0.2013, 0.3328, 0.6237], ["H", "8f", 0.0481, 0.1292, 0.3514], ["H", "8f", 0.2031, 0.1196, 0.7592], ["H", "8f", 0.2521, 0.2442, 0.6026], ["S", "8f", 0.094, 0.4372, 0.7199], ["S", "8f", 0.1506, 0.2921, 0.9662]], "relaxed_in": "r²SCAN+rVV10", "starting_structure": "a measured one from the Crystallography Open Database"}, "ground_state": {"method": "r²SCAN+rVV10", "program": "our DFT code", "energy_above_hull_meV_per_atom": 196, "magnetic_order": "none"}, "run_times": {"this_property": ["Our DFT code, r²SCAN+rVV10 single point with Bader charges (48 atoms, 80 k-points): 33 s on 16 vCPUs (AMD EPYC)."]}}